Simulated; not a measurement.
{"formula": "NiIrCu2", "space_group": "C2/m", "property": "relaxed structure and formation energy", "method": {"name": "r²SCAN", "program": "our DFT code", "known_error": "On alloys and other crystals with few anions or none in our tests, it missed measured formation enthalpies by 0.05 eV per atom and volumes by 1.5% on average. Its competing phases and elements may have used any of our builds. Put on one zero, their energies agreed within 0.13 meV per atom in nine of ten, but about one magnetic run in fifty ended in another state."}, "notes": ["A learned potential took the relaxation's first steps, and DFT finished it. No distortion of lower symmetry was looked for, except any that an order of spins or orbitals brings, so the crystal may be unstable against one.", "The values with spin–orbit coupling rest on a further run, with no atom moved. All the others leave it out. In our tests on six compounds, our DFT code and VASP differed by 0.01 eV per atom on average in the coupling's effect on the formation energy.", "The hull is built from a list of measured and predicted phases of these elements, in the same method. Most of those were relaxed by a learned potential and then loosely by DFT, which in a few left the potential's cell as it was.", "In our tests the cohesive energies of 22 transition metals missed by 0.4 eV per atom on average, and a compound carries its elements' errors in proportion.", "The states at the Fermi level are averaged over about 0.1 eV.", "The formation energy is relative to ferromagnetic fcc Ni, fcc Ir and fcc Cu.", "Our list of phases has no other structure of this formula, so none was compared."], "structure": {"cell": {"a": 8.603, "b": 2.564, "c": 4.439, "beta": 100.91}, "sites": [["Ni", "2a", 0, 0, 0], ["Ir", "2d", 0, 0.5, 0.5], ["Cu", "4i", 0.2523, 0, 0.7569]], "relaxed_in": "r²SCAN", "before_relaxation": {"source": "a calculated one from the Alexandria database", "space_group": "C2/m", "cell": {"a": 8.71, "b": 2.589, "c": 4.483, "beta": 100.49}, "sites": [["Ni", "2a", 0, 0, 0], ["Ir", "2d", 0, 0.5, 0.5], ["Cu", "4i", 0.2516, 0, 0.7554]]}}, "values": {"formation_energy_eV_per_atom": 0.06, "energy_above_hull_meV_per_atom": 70, "cohesive_energy_eV_per_atom": 4.83, "band_gap_eV": 0.0, "states_at_fermi_level_per_eV_per_atom": 0.76, "unenhanced_sommerfeld_coefficient_mJ_per_K2_per_mol_of_atoms": 1.8, "density_g_per_cm3": 13.06, "volume_Å3_per_atom": 12.01, "magnetic_order": "none", "formation_energy_with_spin_orbit_eV_per_atom": 0.047, "band_gap_with_spin_orbit_eV": 0.0, "states_at_fermi_level_with_spin_orbit_per_eV_per_atom": 0.74, "dimensions_of_bonding": 3, "is_polar": false, "nearest_neighbours_Å": {"Cu–Cu": 2.52, "Ni–Cu": 2.55, "Ni–Ir": 2.56}, "neighbours": {"Ni": "6 Cu (4 at 2.55 and 2 at 2.60 Å), 4 Ir at 2.56 Å and 2 Ni at 2.56 Å [cuboctahedron]", "Ir": "4 Ni at 2.56 Å, 2 Ir at 2.56 Å and 6 Cu (4 at 2.59 and 2 at 2.60 Å) [cuboctahedron]", "Cu": "6 Cu (2 at 2.52, 2 at 2.56 and 2 at 2.61 Å), 3 Ni (2 at 2.55 and 1 at 2.60 Å) and 3 Ir (2 at 2.59 and 1 at 2.60 Å) [cuboctahedron]"}, "lowest_mixture_of_other_formulas": [{"formula": "NiIr", "space_group": "I4_1/amd", "share_of_atoms": 0.5, "formation_energy_eV_per_atom": -0.021, "structure_is_from": "Alexandria"}, {"formula": "Cu", "share_of_atoms": 0.5}], "energy_above_that_mixture_meV_per_atom": 70}, "notes_on_the_results": {"notes": ["Weak moments appear on a coarse mesh of k-points, but not on the finest."]}, "run_times": {"relaxation_and_ground_state": ["The learned potential PET-OMat, first guess at the structure, which DFT may not use (4 atoms): 7 s on 4 vCPUs (AMD EPYC).", "Our DFT code, r²SCAN single point, 12 runs: from 7 s (4 atoms, 192 k-points, spin-polarised) to 44 s (8 atoms, 384 k-points, spin-polarised, light settings) on 4 vCPUs, summing to 4.5 min.", "Our DFT code, r²SCAN single point, 4 runs (8 atoms, spin-polarised, light settings): from 10 s to 17 s (both of those: 378 k-points) on 16 vCPUs (AMD EPYC), summing to 53 s.", "Our DFT code, r²SCAN relaxation, 3 runs (4 atoms, spin-polarised): from 21 s (900 k-points, 6 steps) to 70 s (5,184 k-points, 5 steps) on 16 vCPUs (AMD EPYC), summing to 2.6 min.", "Our DFT code, r²SCAN single point with band energies, 2 runs (4 atoms, 972 k-points, bands at 574 k-points): 23 s each on 4 vCPUs (AMD EPYC).", "Our DFT code, r²SCAN single point with density of states (4 atoms, 3,430 k-points): 11 s on 16 vCPUs (AMD EPYC).", "Our DFT code, r²SCAN+SOC single point with density of states (4 atoms, 3,430 k-points): 51 s on 16 vCPUs (AMD EPYC).", "Together these used 93 vCPU-minutes."]}}